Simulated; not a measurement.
{"formula": "ThIr3B2", "space_group": "P6/mmm", "property": "phonon-limited electrical resistivity", "method": {"name": "An attempt at harmonic phonons and their coupling to each spin's electrons by linear response in PBEsol, without spin–orbit coupling", "program": "dft", "known_error": "It leaves out magnons and disorder of the spins, and in our tests it gave 0.24 to 0.79 times the measured resistivities of seven magnets that are ordered at 300 K, and Fe's current a polarisation of 21%, against 77% measured in a film (arXiv:2412.20531)."}, "notes": ["It's in PBEsol since we don't run r²SCAN's linear response on magnets.", "The remaining notes are on the crystal's structure and ground state.", "A real form can lie above another if it is made at high pressure or temperature. DFT can also misrank two forms, as r²SCAN puts rutile above anatase, and hcp Co above bcc."], "caution": "The crystal's structure or ground state is in some doubt; see the notes after the results.", "values": {"resistivity_300K_microohm_cm": null}, "structure": {"cell": {"a": 5.467, "c": 3.231}, "sites": [["Th", "1a", 0, 0, 0], ["Ir", "3g", 0.5, 0, 0.5], ["B", "2c", "1/3", "2/3", 0]], "relaxed_in": "r²SCAN", "starting_structure": "a measured one from the Crystallography Open Database"}, "ground_state": {"method": "r²SCAN", "program": "dft", "energy_above_hull_meV_per_atom": 23, "magnetic_order": "antiferromagnetic", "kind_of_order_is_decided_in_this_method": false}, "notes_on_the_results": {"notes": ["No value is given. PBEsol loses its moments, so the response would be of another state than the ground state's. Either state may be the real one.", "The remaining notes are on the crystal's structure and ground state.", "The crystal lies 23 meV per atom above another structure of this formula, one from our own calculations in space group Ama2.", "The magnetic order is undecided, since the lowest states are too close to rank with confidence. Only some starts reach its moments, and DFT often gives such a metal moments that the real one lacks, so this one's may not be real."]}, "run_times": {"this_property": ["PBEsol single point, 2 runs (12 atoms): 19 s (528 k-points) and 30 s (60 k-points, spin-polarised) on 4 vCPUs (AMD EPYC).", "PBEsol single point (12 atoms, 528 k-points, spin-polarised): 13 s on 16 vCPUs (AMD EPYC).", "PBEsol relaxation (12 atoms, 240 k-points, spin-polarised, 6 steps): 19 s on 16 vCPUs (Intel Xeon).", "Together these used 12 vCPU-minutes."]}}